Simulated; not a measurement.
{"material": "amorphous Al₀.₈Zr₀.₂O₁.₆ on GaN", "family": "amorphous insulators on GaN and silicon carbide", "design": {"channel": "GaN", "host": "Al", "guest": "Zr", "share": 0.2, "nitrogen": 0}, "what": "one cell of amorphous Al₀.₈Zr₀.₂O₁.₆", "formula": "Al36Zr9O72", "method": "Quenched from the melt with the learned potential PET-MAD, which also gave the vibrations, and relaxed with its cell in r²SCAN (our DFT code). The gap with vibrations is from one snapshot, so its difference from the gap at rest is noisy. A gap is at Γ. It passes over one filled level for every 20 anions, and up to as many empty ones that are spread over fewer than ten atoms. The number of empty levels that are passed over is 3 in r²SCAN, 1 in HSE06, and in dielectric-dependent PBE0 1 at rest and 0 in the snapshot. So those four gaps may not all end on the same level. With no empty level passed over in each, and the same filled ones, the gaps would be 4.33, 5.54, 7.07 and 7.02 eV. Our DFT code is version 0.2.0, and VASP is version 6.6.1, in our patched build r10. PET-MAD gives forces in two ways, as the gradient of its energy and by a quicker direct prediction, which needn't agree with it. This cell was quenched with the gradient, and the glasses in the method's own check against measurements with the direct forces. The optical permittivity is from r²SCAN in VASP.", "check_against_measurements": {"summary": "Barriers for holes were compared with 18 photoemission values from three groups, mostly of simple oxides on GaN. A change of insulator within one group's values was 0.63 eV off, against 1.03 eV for predicting no change, but among the metal oxides alone it was hardly better than predicting no change. Barriers for electrons failed the same check (1.6 eV off, no better than no change), and oxynitrides, the interface's own dipole and the other properties are unchecked.", "properties": {"barrier for holes": {"bar": "missed, with an error in a change of 0.63 eV, where 0.5 was allowed and predicting no change gives 1.03", "least_change_taken_as_resolved": "0.65 eV"}}, "failed": {"barrier for electrons": "an error in a change of 1.63 eV, against a bar of 0.50 and 1.60 for predicting no change"}}, "known_limit": "Against 12 measured cases on GaN and SiC, ten of this method's conduction edges were within about 0.8 eV, as often high as low. MgO's was about 3 eV too low, and that of an oxide of Al and Ti 1.5 eV too high. So a change in the barrier for electrons between insulators was no better than predicting none.", "caveats": ["By our own rule, a cell is partly crystallised if its cations' strongest Bragg peak is over half a perfect crystal's. Glassy ones have 0.15 to 0.4 of it, and some lie between.", "The hybrid's gaps of these glasses can miss those of real films by about 2 eV either way. Silica's is 9.9 eV against a measured 8.9 (Afanas'ev and Stesmans, 2000), and MgO's barriers on GaN are 2.3 eV for holes and 0.1 for electrons, against a measured 1.2 and 2.8 (Supardan and colleagues, 2019)."], "quench_ps": 13.8, "partly_crystallised": false, "density_g_cm3": 3.534, "optical_permittivity_zz": 3.073, "gap_ev": {"r2scan": 4.759, "hse06": 5.706, "dielectric_dependent_pbe0": 7.222, "dielectric_dependent_pbe0_with_vibrations": 7.019}, "cations": {"Al": {"anions_around": 4.528, "median_bond_angstrom": 1.8}, "Zr": {"anions_around": 6.444, "median_bond_angstrom": 2.116}}, "largest_force_left_ev_angstrom": 0.041, "structure_from_learned_potential": {"lattice_angstrom": [[11.136, 0.0, 0.0], [0.0, 11.136, 0.0], [0.0, 0.0, 11.136]], "sites_fractional": [["O", 0.8723, 0.7961, 0.8805], ["O", 0.7961, 0.3241, 0.8049], ["O", 0.5324, 0.1267, 0.6386], ["O", 0.0507, 0.4886, 0.4302], ["Al", 0.2597, 0.2947, 0.3174], ["O", 0.9646, 0.4021, 0.6412], ["O", 0.4524, 0.9936, 0.1322], ["Al", 0.6384, 0.0335, 0.9057], ["Al", 0.77, 0.4706, 0.8707], ["Al", 0.991, 0.301, 0.2465], ["O", 0.7901, 0.7784, 0.1377], ["Al", 0.247, 0.3384, 0.8041], ["Al", 0.0179, 0.845, 0.8762], ["O", 0.2716, 0.0168, 0.7773], ["Al", 0.5408, 0.7735, 0.4249], ["O", 0.9529, 0.2637, 0.3978], ["Al", 0.0545, 0.4788, 0.0295], ["Al", 0.5083, 0.1971, 0.3091], ["Al", 0.3982, 0.746, 0.6017], ["Al", 0.9344, 0.7695, 0.4747], ["O", 0.2943, 0.2141, 0.8943], ["O", 0.4574, 0.4129, 0.0204], ["O", 0.1386, 0.2651, 0.2323], ["O", 0.7366, 0.0355, 0.7757], ["Al", 0.4753, 0.5026, 0.719], ["Al", 0.1959, 0.6659, 0.7464], ["O", 0.6703, 0.3078, 0.5532], ["O", 0.5376, 0.7599, 0.1507], ["O", 0.1835, 0.4078, 0.9591], ["O", 0.49, 0.317, 0.4035], ["O", 0.5079, 0.8612, 0.5639], ["Al", 0.3795, 0.3361, 0.5217], ["O", 0.2824, 0.4216, 0.4169], ["Zr", 0.223, 0.8184, 0.352], ["Zr", 0.412, 0.1395, 0.7732], ["O", 0.1092, 0.2761, 0.7486], ["Al", 0.7533, 0.7845, 0.9808], ["Al", 0.4127, 0.8446, 0.1023], ["O", 0.4899, 0.6625, 0.7081], ["O", 0.7145, 0.7835, 0.7092], ["O", 0.8011, 0.592, 0.7767], ["O", 0.6469, 0.6727, 0.9429], ["O", 0.4721, 0.458, 0.5707], ["O", 0.3523, 0.8159, 0.9614], ["O", 0.9104, 0.8663, 0.6235], ["Al", 0.3066, 0.0631, 0.4296], ["Zr", 0.1217, 0.9188, 0.6307], ["O", 0.6621, 0.912, 0.0044], ["O", 0.469, 0.0737, 0.4099], ["O", 0.185, 0.639, 0.3336], ["O", 0.052, 0.9783, 0.7985], ["O", 0.6029, 0.2278, 0.1839], ["Zr", 0.5944, 0.303, 0.0147], ["Al", 0.9189, 0.4986, 0.5194], ["Zr", 0.5486, 0.5787, 0.0915], ["O", 0.2716, 0.9401, 0.5176], ["Zr", 0.1329, 0.1113, 0.895], ["O", 0.2073, 0.0502, 0.058], ["O", 0.2745, 0.8043, 0.1722], ["O", 0.1162, 0.8236, 0.9928], ["O", 0.3365, 0.2777, 0.669], ["Al", 0.2267, 0.7091, 0.0373], ["Al", 0.3207, 0.0719, 0.1669], ["O", 0.0559, 0.7433, 0.7505], ["Al", 0.9625, 0.3436, 0.8028], ["O", 0.8995, 0.6465, 0.5686], ["O", 0.984, 0.0148, 0.0194], ["O", 0.944, 0.4606, 0.9144], ["O", 0.7333, 0.14, 0.0123], ["O", 0.8648, 0.1923, 0.5954], ["O", 0.8563, 0.8752, 0.3835], ["O", 0.75, 0.9974, 0.2127], ["O", 0.7311, 0.1566, 0.3624], ["O", 0.3804, 0.737, 0.4359], ["Al", 0.8931, 0.1426, 0.0174], ["Al", 0.904, 0.8077, 0.245], ["Al", 0.3177, 0.499, 0.9603], ["Al", 0.0983, 0.938, 0.1009], ["O", 0.2234, 0.6248, 0.8933], ["O", 0.3539, 0.457, 0.8082], ["Al", 0.7667, 0.9245, 0.6641], ["Al", 0.7431, 0.1518, 0.1961], ["O", 0.7967, 0.4358, 0.4328], ["Al", 0.0506, 0.5764, 0.2631], ["O", 0.3678, 0.2104, 0.2308], ["Al", 0.645, 0.6543, 0.7773], ["O", 0.2547, 0.0026, 0.2951], ["O", 0.6101, 0.4865, 0.7965], ["O", 0.3663, 0.607, 0.0674], ["Al", 0.1968, 0.5464, 0.4622], ["Zr", 0.6094, 0.4707, 0.4288], ["O", 0.9901, 0.4455, 0.1806], ["Al", 0.3614, 0.8909, 0.8294], ["O", 0.2344, 0.5987, 0.6076], ["O", 0.5824, 0.5086, 0.2484], ["Zr", 0.7074, 0.2105, 0.6939], ["O", 0.6132, 0.642, 0.4613], ["O", 0.8873, 0.2129, 0.1624], ["O", 0.0784, 0.0769, 0.5722], ["O", 0.7037, 0.9956, 0.5344], ["Al", 0.6514, 0.8772, 0.1705], ["O", 0.9411, 0.6762, 0.3239], ["O", 0.089, 0.8088, 0.4836], ["O", 0.7003, 0.442, 0.0164], ["Al", 0.7991, 0.2683, 0.4602], ["O", 0.5699, 0.1956, 0.8643], ["Al", 0.8774, 0.7185, 0.7166], ["Al", 0.5454, 0.0106, 0.5356], ["O", 0.1086, 0.6108, 0.1056], ["O", 0.292, 0.7979, 0.7135], ["O", 0.2592, 0.2104, 0.458], ["Zr", 0.0439, 0.2447, 0.5579], ["O", 0.4938, 0.9785, 0.8374], ["O", 0.0472, 0.8738, 0.2312], ["O", 0.6154, 0.8799, 0.3363], ["O", 0.9822, 0.219, 0.9145], ["Al", 0.7417, 0.9833, 0.3768]]}, "structure_after_r2scan": {"lattice_angstrom": [[10.961, -0.118, -0.105], [-0.118, 11.582, 0.027], [-0.105, 0.027, 10.899]], "sites_fractional": [["O", 0.8696, 0.8003, 0.882], ["O", 0.7903, 0.3262, 0.8063], ["O", 0.5293, 0.1168, 0.6347], ["O", 0.0475, 0.5015, 0.4314], ["Al", 0.2736, 0.2877, 0.313], ["O", 0.9674, 0.4007, 0.6441], ["O", 0.4738, 0.9664, 0.142], ["Al", 0.6434, 0.0335, 0.9074], ["Al", 0.7743, 0.4715, 0.8686], ["Al", 0.9946, 0.3037, 0.2465], ["O", 0.7903, 0.7957, 0.1401], ["Al", 0.2476, 0.3359, 0.8104], ["Al", 0.019, 0.8423, 0.8753], ["O", 0.2688, 0.0189, 0.7712], ["Al", 0.5421, 0.7643, 0.4341], ["O", 0.9479, 0.2753, 0.3989], ["Al", 0.0545, 0.4773, 0.0319], ["Al", 0.5284, 0.2039, 0.3124], ["Al", 0.3911, 0.7413, 0.6061], ["Al", 0.9374, 0.7622, 0.4754], ["O", 0.2966, 0.2139, 0.8976], ["O", 0.4537, 0.425, 0.0184], ["O", 0.1432, 0.2685, 0.2294], ["O", 0.7343, 0.0321, 0.771], ["Al", 0.4699, 0.5045, 0.7174], ["Al", 0.1935, 0.6743, 0.744], ["O", 0.6599, 0.3087, 0.5598], ["O", 0.5425, 0.7526, 0.1487], ["O", 0.1831, 0.4088, 0.9614], ["O", 0.4742, 0.3226, 0.3913], ["O", 0.5085, 0.8575, 0.5697], ["Al", 0.3748, 0.3342, 0.5222], ["O", 0.2672, 0.4128, 0.4243], ["Zr", 0.223, 0.8166, 0.354], ["Zr", 0.4097, 0.1412, 0.7696], ["O", 0.1092, 0.271, 0.7481], ["Al", 0.7493, 0.7893, 0.9832], ["Al", 0.4141, 0.8271, 0.1], ["O", 0.4862, 0.6583, 0.7094], ["O", 0.7122, 0.7805, 0.7066], ["O", 0.8013, 0.596, 0.7813], ["O", 0.6451, 0.6766, 0.9439], ["O", 0.4658, 0.4575, 0.5681], ["O", 0.3518, 0.8118, 0.955], ["O", 0.9086, 0.8632, 0.6226], ["Al", 0.3121, 0.0639, 0.4176], ["Zr", 0.1213, 0.9266, 0.6283], ["O", 0.6602, 0.9114, 0.0007], ["O", 0.4777, 0.0719, 0.4027], ["O", 0.1892, 0.6399, 0.3341], ["O", 0.0515, 0.9749, 0.8039], ["O", 0.5905, 0.2267, 0.155], ["Zr", 0.5876, 0.3196, 0.9994], ["Al", 0.9207, 0.501, 0.5275], ["Zr", 0.5507, 0.5814, 0.0913], ["O", 0.2714, 0.9472, 0.511], ["Zr", 0.1349, 0.108, 0.8997], ["O", 0.2388, 0.0325, 0.044], ["O", 0.2729, 0.8008, 0.1696], ["O", 0.1133, 0.8226, 0.9983], ["O", 0.3393, 0.2796, 0.6723], ["Al", 0.2195, 0.7061, 0.0362], ["Al", 0.3479, 0.0573, 0.1629], ["O", 0.0525, 0.7448, 0.7518], ["Al", 0.9611, 0.3384, 0.8052], ["O", 0.9009, 0.6453, 0.5722], ["O", 0.0113, 0.0307, 0.0389], ["O", 0.9441, 0.4546, 0.9134], ["O", 0.7412, 0.1271, 0.0105], ["O", 0.8596, 0.1981, 0.5934], ["O", 0.865, 0.8676, 0.3814], ["O", 0.7292, 0.0126, 0.2303], ["O", 0.6996, 0.2064, 0.3473], ["O", 0.3803, 0.7373, 0.4376], ["Al", 0.9018, 0.1391, 0.0253], ["Al", 0.9124, 0.8035, 0.2418], ["Al", 0.3131, 0.5063, 0.9576], ["Al", 0.1236, 0.935, 0.1095], ["O", 0.2166, 0.6243, 0.8909], ["O", 0.3456, 0.4597, 0.8044], ["Al", 0.7652, 0.9202, 0.6654], ["Al", 0.7344, 0.1599, 0.1893], ["O", 0.7925, 0.4418, 0.4439], ["Al", 0.0486, 0.5752, 0.2674], ["O", 0.3755, 0.193, 0.2298], ["Al", 0.6436, 0.6534, 0.7786], ["O", 0.2598, 0.9943, 0.2826], ["O", 0.6073, 0.4888, 0.7983], ["O", 0.3638, 0.6111, 0.0672], ["Al", 0.2016, 0.546, 0.462], ["Zr", 0.6048, 0.473, 0.4316], ["O", 0.9919, 0.4443, 0.184], ["Al", 0.3591, 0.8996, 0.8308], ["O", 0.2448, 0.6132, 0.6053], ["O", 0.5822, 0.5106, 0.2509], ["Zr", 0.702, 0.208, 0.6953], ["O", 0.6123, 0.6369, 0.4707], ["O", 0.8865, 0.2143, 0.1654], ["O", 0.0714, 0.0769, 0.5693], ["O", 0.7057, 0.9928, 0.5286], ["Al", 0.6344, 0.8901, 0.1678], ["O", 0.9413, 0.676, 0.3215], ["O", 0.0929, 0.8056, 0.49], ["O", 0.7027, 0.4498, 0.0178], ["Al", 0.7906, 0.2826, 0.4596], ["O", 0.5725, 0.2024, 0.8558], ["Al", 0.8749, 0.7201, 0.7179], ["Al", 0.5427, 0.0025, 0.5331], ["O", 0.1027, 0.6095, 0.1045], ["O", 0.2893, 0.8053, 0.7138], ["O", 0.2665, 0.2035, 0.455], ["Zr", 0.0402, 0.2404, 0.5596], ["O", 0.4894, 0.9909, 0.8481], ["O", 0.0576, 0.8687, 0.2359], ["O", 0.6149, 0.8618, 0.3387], ["O", 0.9813, 0.2137, 0.9129], ["Al", 0.7402, 0.9528, 0.3786]]}, "run_times": ["r²SCAN and HSE06 on the channel's crystal in our DFT code (4 atoms): 11 s on 16 vCPUs (Intel Xeon).", "melt and quench of the insulator on the channel with PET-MAD, 10 runs (294 atoms): 998 to 1,657 s each on 16 vCPUs (AMD EPYC, Intel Xeon).", "r²SCAN relaxation of the stack in our DFT code, 10 runs (384 atoms): 282 to 638 s each on 16 vCPUs (AMD EPYC, Intel Xeon).", "melt, quench and vibrations of the glass with PET-MAD, on its energy's gradient, 6 runs (117 atoms): 4,792 to 5,523 s each on 4 vCPUs (AMD EPYC).", "r²SCAN relaxation of the glass in our DFT code, 6 runs (117 atoms): 91 to 323 s each on 16 vCPUs (AMD EPYC, Intel Xeon).", "levels of the glass in our DFT code, once with HSE06 and twice with dielectric-dependent PBE0, 6 runs (117 atoms): 148 to 467 s each on 16 vCPUs (AMD EPYC, Intel Xeon)."]}